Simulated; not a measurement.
{"formula": "Ca5(BO3)3F", "space_group": "Cm", "property": "relaxed structure and ground state", "method": {"name": "BLYP", "program": "dft", "in_general": "The crystal is relaxed with density functional theory in a plane-wave PAW code, using BLYP, a GGA functional, with spin. DFT starts from a learned potential's guess (PET-MAD or PET-OMat) where that lies near the starting structure, and from the starting structure too where the guess goes far. A few collinear magnetic orders are tried wherever a moment survives, and the relaxation keeps the starting symmetry unless such an order lowers it. All this is at 0 K, for perfectly ordered crystals, without zero-point energy, spin–orbit coupling, a Hubbard U or long-range dispersion forces."}, "values": {"volume_Å3_per_atom": 13.23, "density_g_per_cm3": 2.76, "formation_energy_eV_per_atom": -3.167, "band_gap_eV": 4.24, "least_direct_gap_eV": 4.24, "magnetic_order": "none"}, "structure": {"cell": {"a": 8.246, "b": 16.357, "c": 3.596, "beta": 100.77}, "sites": [["Ca", "2a", 0, 0, 0], ["Ca", "4b", 0.1085, 0.3816, 0.2847], ["Ca", "4b", 0.2319, 0.1773, 0.6292], ["B", "2a", 0.3518, 0, 0.6689], ["B", "4b", 0.4143, 0.3033, 0.0377], ["O", "2a", 0.1804, 0, 0.5856], ["O", "4b", 0.0514, 0.1463, 0.0554], ["O", "4b", 0.2601, 0.3267, 0.838], ["O", "4b", 0.426, 0.2273, 0.2153], ["O", "4b", 0.4375, 0.0736, 0.7112], ["F", "2a", 0.7924, 0, 0.3834]], "relaxed_in": "BLYP", "starting_structure": "a measured one from the Crystallography Open Database", "before_relaxation": {"space_group": "Cm", "cell": {"a": 8.129, "b": 16.051, "c": 3.539, "beta": 100.94}, "sites": [["Ca", "2a", 0, 0, 0], ["Ca", "4b", 0.1125, 0.3825, 0.2958], ["Ca", "4b", 0.2343, 0.1782, 0.6337], ["B", "2a", 0.3556, 0, 0.674], ["B", "4b", 0.42, 0.3043, 0.047], ["O", "2a", 0.1826, 0, 0.581], ["O", "4b", 0.0566, 0.1439, 0.055], ["O", "4b", 0.263, 0.3278, 0.843], ["O", "4b", 0.4359, 0.2293, 0.235], ["O", "4b", 0.444, 0.0737, 0.722], ["F", "2a", 0.7952, 0, 0.388]]}}, "measured": ["Measured at an unlisted temperature: a = 8.129 Å, b = 16.051 Å, c = 3.539 Å and β = 100.94° (Acta Crystallographica C 45, 1861, 1989; COD 2018872). The relaxed volume is 5.1% larger. In the measured cell, the relaxed fractional coordinates put every atom within 0.07 Å of its measured place."], "notes_on_the_results": {"notes": ["Relaxed Ca₅(BO₃)₃F: space group Cm, 18 atoms in the primitive cell, 13.23 Å³ per atom, 2.76 g/cm³", "Neighbours: Ca1 has 4 O (1 at 2.29, 1 at 2.34 and 2 at 2.43 Å) and 2 F at 2.39 and 2.54 Å [CaO₄F₂ octahedron, angles 81 to 102°]. Ca2 has 5 O (2 at 2.32, 1 at 2.38 and 2 at 2.39 Å) and 1 F at 2.44 Å [CaO₅F octahedron, angles 80 to 99°]. Ca3 has 8 O (6 at 2.36 to 2.55 and 2 at 2.93 to 3.10 Å). B1 and B2 have 3 O at 1.39 Å. O1 has 1 B at 1.39 Å and 4 Ca (1 at 2.29, 1 at 2.34 and 2 at 2.93 Å). O2, O3 and O5 have 1 B at 1.39 Å and 3 Ca at 2.32 to 2.55 Å. O4 has 1 B at 1.39 Å and 4 Ca (3 at 2.32 to 2.53 and 1 at 3.10 Å). F has 4 Ca (1 at 2.39, 2 at 2.44 and 1 at 2.54 Å). The shortest Ca–B distance is 2.80 Å and Ca–Ca 3.60 Å.", "Formation energy: −3.167 eV per atom, from fcc Ca (space group Fm-3m), α-rhombohedral B (space group R-3m), O₂ molecules and F₂ molecules.", "Magnetism: no moments survive from a start with parallel spins.", "Band gap (BLYP): 4.24 eV, direct, at Γ."]}, "run_times": {"this_calculation": ["BLYP single point, 2 runs (18 atoms): 16 s (48 k-points, spin-polarised) and 22 s (180 k-points) on 4 vCPUs (AMD EPYC).", "BLYP relaxation (18 atoms, 48 k-points, 6 steps): 14 s on 4 vCPUs (AMD EPYC).", "BLYP single point with band energies (18 atoms, 40 k-points, bands at 94 k-points): 14 s on 16 vCPUs (Intel Xeon).", "BLYP single point with band energies (18 atoms, 40 k-points, bands at 5 k-points): 8 s on 4 vCPUs (AMD EPYC).", "Together these used 7.7 vCPU-minutes."]}}